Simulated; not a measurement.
{"series": "Core levels after adsorption of InCl3 on hydroxylated amorphous oxides", "what_changes": "the oxide", "about": "These values are gathered from the members' own records, and the series may have further members that aren't given here. A pair of members is compared in the methods that have both. The methods disagree on it if two put it in opposite orders, each by more than any stated margin, and it's otherwise too close to tell if one is within that margin. Signs are counted likewise. A percentage is null where the mean size is within the margin. Agreement between methods doesn't show that they're right.", "quantities": [{"quantity": "In 3d5/2 binding energy from the clean face's vacuum level, in eV", "methods_and_checks": ["Plane-wave PAW DFT in VASP 6.6.1, as the difference of total energies with and without a core hole, corrected on a surface for the hole's periodic images. Each functional takes the same structure, which r²SCAN+rVV10 in our DFT code relaxed, mostly from a learned potential's proposal. Each element's binding energies are tied to one measured line, so the functionals' agreement on their size shows little, and it's their changes between members that test them. The runs have a frozen core, and on our test molecules r²SCAN's 2p shifts of Al, Si, P and S were on average 6 to 7% larger than all-electron PySCF's, by up to 0.6 eV, and some metals' were off by as large a share or more. A small shift whose initial- and final-state parts nearly cancel can be off by a larger one. A member with unlike atoms of an element gives the sort that its note names. Unless the quantity names an element, that atom can be of another element from one member to the next, as the one that binds comes first. Outside metals each face has its own zero, its vacuum level, so a change of binding energy between faces includes that of their potentials, and spectra wouldn't show it as it stands. Members can differ in their site and coverage, and their own records have the known errors."], "members": [{"member": "amorphous Al₂O₃ with 7.2 OH per nm²", "note": "3d5/2 of In in InCl3, bonded to 3 Cl, and to 3 O of the surface; its sort is unchecked against measurements", "r²SCAN": 450.45, "HSE06": 450.5, "PBEsol": 450.23}, {"member": "amorphous SiO₂ with 4.1 OH per nm²", "note": "3d5/2 of In in InCl3, bonded to 3 Cl, and to O of the surface; its sort is unchecked against measurements", "r²SCAN": 451.75, "HSE06": 451.79, "PBEsol": 451.57}, {"member": "amorphous InGaZnO₄ with 6.9 OH per nm²", "note": "3d5/2 of In in InCl3, bonded to 3 Cl, and to 2 O of the surface; its own record has a doubt; its sort is unchecked against measurements", "r²SCAN": 450.32, "HSE06": 450.41, "PBEsol": 450.12}, {"member": "amorphous HfO₂ with 6.7 OH per nm²", "note": "3d5/2 of In in InCl3, bonded to 3 Cl, and to 2 O of the surface; its sort is unchecked against measurements", "r²SCAN": 450.15, "HSE06": 450.22, "PBEsol": 449.97}], "agreement": {"margin": 0.1, "all methods": {"on_each_member's_sign": {"agree": 4, "disagree": 0}, "on_each_pair's_order": {"agree": 5, "disagree": 0, "too_close_to_tell": 1}}, "HSE06 against r²SCAN": {"on_each_member's_sign": {"agree": 4, "disagree": 0}, "on_each_pair's_order": {"agree": 5, "disagree": 0, "too_close_to_tell": 1}, "mean_difference": 0.0625, "mean_absolute_difference_as_percent_of_the_mean_size": 0.0, "mean_absolute_difference_in_changes_between_members_as_percent_of_their_mean_size": 3.4}, "PBEsol against r²SCAN": {"on_each_member's_sign": {"agree": 4, "disagree": 0}, "on_each_pair's_order": {"agree": 6, "disagree": 0}, "mean_difference": -0.195, "mean_absolute_difference_as_percent_of_the_mean_size": 0.0, "mean_absolute_difference_in_changes_between_members_as_percent_of_their_mean_size": 2.8}}}, {"quantity": "shift from free InCl3's In bonded to 3 Cl, in eV", "methods_and_checks": ["Plane-wave PAW DFT in VASP 6.6.1, as the difference of total energies with and without a core hole, corrected on a surface for the hole's periodic images. Each functional takes the same structure, which r²SCAN+rVV10 in our DFT code relaxed, mostly from a learned potential's proposal. Each element's binding energies are tied to one measured line, so the functionals' agreement on their size shows little, and it's their changes between members that test them. The runs have a frozen core, and on our test molecules r²SCAN's 2p shifts of Al, Si, P and S were on average 6 to 7% larger than all-electron PySCF's, by up to 0.6 eV, and some metals' were off by as large a share or more. A small shift whose initial- and final-state parts nearly cancel can be off by a larger one. A member with unlike atoms of an element gives the sort that its note names. Unless the quantity names an element, that atom can be of another element from one member to the next, as the one that binds comes first. Outside metals each face has its own zero, its vacuum level, so a change of binding energy between faces includes that of their potentials, and spectra wouldn't show it as it stands. Members can differ in their site and coverage, and their own records have the known errors."], "members": [{"member": "amorphous Al₂O₃ with 7.2 OH per nm²", "note": "3d5/2 of In in InCl3, bonded to 3 Cl, and to 3 O of the surface; counted from free InCl3's In bonded to 3 Cl; its sort is unchecked against measurements", "r²SCAN": -2.84, "HSE06": -2.84, "PBEsol": -2.93}, {"member": "amorphous SiO₂ with 4.1 OH per nm²", "note": "3d5/2 of In in InCl3, bonded to 3 Cl, and to O of the surface; counted from free InCl3's In bonded to 3 Cl; its sort is unchecked against measurements", "r²SCAN": -1.54, "HSE06": -1.55, "PBEsol": -1.58}, {"member": "amorphous InGaZnO₄ with 6.9 OH per nm²", "note": "3d5/2 of In in InCl3, bonded to 3 Cl, and to 2 O of the surface; counted from free InCl3's In bonded to 3 Cl; its own record has a doubt; its sort is unchecked against measurements", "r²SCAN": -2.98, "HSE06": -2.93, "PBEsol": -3.04}, {"member": "amorphous HfO₂ with 6.7 OH per nm²", "note": "3d5/2 of In in InCl3, bonded to 3 Cl, and to 2 O of the surface; counted from free InCl3's In bonded to 3 Cl; its sort is unchecked against measurements", "r²SCAN": -3.14, "HSE06": -3.12, "PBEsol": -3.19}], "agreement": {"margin": 0.1, "all methods": {"on_each_member's_sign": {"agree": 4, "disagree": 0}, "on_each_pair's_order": {"agree": 5, "disagree": 0, "too_close_to_tell": 1}}, "HSE06 against r²SCAN": {"on_each_member's_sign": {"agree": 4, "disagree": 0}, "on_each_pair's_order": {"agree": 5, "disagree": 0, "too_close_to_tell": 1}, "mean_difference": 0.015, "mean_absolute_difference_as_percent_of_the_mean_size": 0.8, "mean_absolute_difference_in_changes_between_members_as_percent_of_their_mean_size": 4.0}, "PBEsol against r²SCAN": {"on_each_member's_sign": {"agree": 4, "disagree": 0}, "on_each_pair's_order": {"agree": 6, "disagree": 0}, "mean_difference": -0.06, "mean_absolute_difference_as_percent_of_the_mean_size": 2.3, "mean_absolute_difference_in_changes_between_members_as_percent_of_their_mean_size": 3.2}}}, {"quantity": "Cl 2p3/2 binding energy from the clean face's vacuum level, in eV", "methods_and_checks": ["Plane-wave PAW DFT in VASP 6.6.1, as the difference of total energies with and without a core hole, corrected on a surface for the hole's periodic images. Each functional takes the same structure, which r²SCAN+rVV10 in our DFT code relaxed, mostly from a learned potential's proposal. Each element's binding energies are tied to one measured line, so the functionals' agreement on their size shows little, and it's their changes between members that test them. The runs have a frozen core, and on our test molecules r²SCAN's 2p shifts of Al, Si, P and S were on average 6 to 7% larger than all-electron PySCF's, by up to 0.6 eV, and some metals' were off by as large a share or more. A small shift whose initial- and final-state parts nearly cancel can be off by a larger one. A member with unlike atoms of an element gives the sort that its note names. Unless the quantity names an element, that atom can be of another element from one member to the next, as the one that binds comes first. Outside metals each face has its own zero, its vacuum level, so a change of binding energy between faces includes that of their potentials, and spectra wouldn't show it as it stands. Members can differ in their site and coverage, and their own records have the known errors."], "members": [{"member": "amorphous Al₂O₃ with 7.2 OH per nm²", "note": "2p3/2 of Cl in InCl3, bonded to In, and to Al of the surface; its sort is unchecked against measurements", "r²SCAN": 203.59, "HSE06": 203.59, "PBEsol": 203.58}, {"member": "amorphous SiO₂ with 4.1 OH per nm²", "note": "2p3/2 of Cl in InCl3, bonded to In; the mean of 2 at 204.67 and 1 at 204.97 in r²SCAN; its sort is unchecked against measurements", "r²SCAN": 204.77, "HSE06": 204.77, "PBEsol": 204.76}, {"member": "amorphous InGaZnO₄ with 6.9 OH per nm²", "note": "2p3/2 of Cl in InCl3, bonded to In, and to In of the surface; its own record has a doubt; its sort is unchecked against measurements", "r²SCAN": 203.64, "HSE06": 203.68, "PBEsol": 203.57}, {"member": "amorphous HfO₂ with 6.7 OH per nm²", "note": "2p3/2 of Cl in InCl3, bonded to In, and to Hf of the surface; its sort is unchecked against measurements", "r²SCAN": 203.27, "HSE06": 203.29, "PBEsol": 203.27}], "agreement": {"margin": 0.1, "all methods": {"on_each_member's_sign": {"agree": 4, "disagree": 0}, "on_each_pair's_order": {"agree": 5, "disagree": 0, "too_close_to_tell": 1}}, "HSE06 against r²SCAN": {"on_each_member's_sign": {"agree": 4, "disagree": 0}, "on_each_pair's_order": {"agree": 5, "disagree": 0, "too_close_to_tell": 1}, "mean_difference": 0.015, "mean_absolute_difference_as_percent_of_the_mean_size": 0.0, "mean_absolute_difference_in_changes_between_members_as_percent_of_their_mean_size": 3.1}, "PBEsol against r²SCAN": {"on_each_member's_sign": {"agree": 4, "disagree": 0}, "on_each_pair's_order": {"agree": 5, "disagree": 0, "too_close_to_tell": 1}, "mean_difference": -0.0225, "mean_absolute_difference_as_percent_of_the_mean_size": 0.0, "mean_absolute_difference_in_changes_between_members_as_percent_of_their_mean_size": 4.6}}}, {"quantity": "shift from free InCl3's Cl bonded to In, in eV", "methods_and_checks": ["Plane-wave PAW DFT in VASP 6.6.1, as the difference of total energies with and without a core hole, corrected on a surface for the hole's periodic images. Each functional takes the same structure, which r²SCAN+rVV10 in our DFT code relaxed, mostly from a learned potential's proposal. Each element's binding energies are tied to one measured line, so the functionals' agreement on their size shows little, and it's their changes between members that test them. The runs have a frozen core, and on our test molecules r²SCAN's 2p shifts of Al, Si, P and S were on average 6 to 7% larger than all-electron PySCF's, by up to 0.6 eV, and some metals' were off by as large a share or more. A small shift whose initial- and final-state parts nearly cancel can be off by a larger one. A member with unlike atoms of an element gives the sort that its note names. Unless the quantity names an element, that atom can be of another element from one member to the next, as the one that binds comes first. Outside metals each face has its own zero, its vacuum level, so a change of binding energy between faces includes that of their potentials, and spectra wouldn't show it as it stands. Members can differ in their site and coverage, and their own records have the known errors."], "members": [{"member": "amorphous Al₂O₃ with 7.2 OH per nm²", "note": "2p3/2 of Cl in InCl3, bonded to In, and to Al of the surface; counted from free InCl3's Cl bonded to In; its sort is unchecked against measurements", "r²SCAN": -2.34, "HSE06": -2.33, "PBEsol": -2.38}, {"member": "amorphous SiO₂ with 4.1 OH per nm²", "note": "2p3/2 of Cl in InCl3, bonded to In; the mean of 2 at -1.26 and 1 at -0.95 in r²SCAN; counted from free InCl3's Cl bonded to In; its sort is unchecked against measurements", "r²SCAN": -1.16, "HSE06": -1.15, "PBEsol": -1.2}, {"member": "amorphous InGaZnO₄ with 6.9 OH per nm²", "note": "2p3/2 of Cl in InCl3, bonded to In, and to In of the surface; counted from free InCl3's Cl bonded to In; its own record has a doubt; its sort is unchecked against measurements", "r²SCAN": -2.29, "HSE06": -2.25, "PBEsol": -2.39}, {"member": "amorphous HfO₂ with 6.7 OH per nm²", "note": "2p3/2 of Cl in InCl3, bonded to In, and to Hf of the surface; counted from free InCl3's Cl bonded to In; its sort is unchecked against measurements", "r²SCAN": -2.65, "HSE06": -2.63, "PBEsol": -2.69}], "agreement": {"margin": 0.1, "all methods": {"on_each_member's_sign": {"agree": 4, "disagree": 0}, "on_each_pair's_order": {"agree": 5, "disagree": 0, "too_close_to_tell": 1}}, "HSE06 against r²SCAN": {"on_each_member's_sign": {"agree": 4, "disagree": 0}, "on_each_pair's_order": {"agree": 5, "disagree": 0, "too_close_to_tell": 1}, "mean_difference": 0.02, "mean_absolute_difference_as_percent_of_the_mean_size": 0.9, "mean_absolute_difference_in_changes_between_members_as_percent_of_their_mean_size": 2.2}, "PBEsol against r²SCAN": {"on_each_member's_sign": {"agree": 4, "disagree": 0}, "on_each_pair's_order": {"agree": 5, "disagree": 0, "too_close_to_tell": 1}, "mean_difference": -0.055, "mean_absolute_difference_as_percent_of_the_mean_size": 2.6, "mean_absolute_difference_in_changes_between_members_as_percent_of_their_mean_size": 4.0}}}, {"quantity": "shift from the substrate's own line, of a surface atom that the species has changed, in eV", "methods_and_checks": ["Plane-wave PAW DFT in VASP 6.6.1, as the difference of total energies with and without a core hole, corrected on a surface for the hole's periodic images. Each functional takes the same structure, which r²SCAN+rVV10 in our DFT code relaxed, mostly from a learned potential's proposal. Each element's binding energies are tied to one measured line, so the functionals' agreement on their size shows little, and it's their changes between members that test them. The runs have a frozen core, and on our test molecules r²SCAN's 2p shifts of Al, Si, P and S were on average 6 to 7% larger than all-electron PySCF's, by up to 0.6 eV, and some metals' were off by as large a share or more. A small shift whose initial- and final-state parts nearly cancel can be off by a larger one. A member with unlike atoms of an element gives the sort that its note names. Unless the quantity names an element, that atom can be of another element from one member to the next, as the one that binds comes first. Outside metals each face has its own zero, its vacuum level, so a change of binding energy between faces includes that of their potentials, and spectra wouldn't show it as it stands. Members can differ in their site and coverage, and their own records have the known errors."], "members": [{"member": "amorphous Al₂O₃ with 7.2 OH per nm²", "note": "1s of surface O bonded to 3 Al, and to In of the species; its sort is unchecked against measurements", "r²SCAN": -0.1, "HSE06": -0.09, "PBEsol": -0.06}, {"member": "amorphous SiO₂ with 4.1 OH per nm²", "note": "1s of surface O bonded to H and Si, and to In of the species; its sort is unchecked against measurements", "r²SCAN": 0.85, "HSE06": 0.89, "PBEsol": 0.78}, {"member": "amorphous InGaZnO₄ with 6.9 OH per nm²", "note": "3d5/2 of surface In bonded to 4 O, and to Cl of the species; its own record has a doubt; its sort is unchecked against measurements", "r²SCAN": 0.78, "HSE06": 0.8, "PBEsol": 0.75}, {"member": "amorphous HfO₂ with 6.7 OH per nm²", "note": "4f7/2 of surface Hf bonded to 6 O, and to Cl of the species; its sort is unchecked against measurements", "r²SCAN": 0.65, "HSE06": 0.68, "PBEsol": 0.59}], "agreement": {"margin": 0.1, "all methods": {"on_each_member's_sign": {"agree": 3, "disagree": 0, "too_close_to_tell": 1}, "on_each_pair's_order": {"agree": 5, "disagree": 0, "too_close_to_tell": 1}}, "HSE06 against r²SCAN": {"on_each_member's_sign": {"agree": 3, "disagree": 0, "too_close_to_tell": 1}, "on_each_pair's_order": {"agree": 5, "disagree": 0, "too_close_to_tell": 1}, "mean_difference": 0.025, "mean_absolute_difference_as_percent_of_the_mean_size": 4.2, "mean_absolute_difference_in_changes_between_members_as_percent_of_their_mean_size": 3.4}, "PBEsol against r²SCAN": {"on_each_member's_sign": {"agree": 3, "disagree": 0, "too_close_to_tell": 1}, "on_each_pair's_order": {"agree": 5, "disagree": 0, "too_close_to_tell": 1}, "mean_difference": -0.03, "mean_absolute_difference_as_percent_of_the_mean_size": 8.4, "mean_absolute_difference_in_changes_between_members_as_percent_of_their_mean_size": 12.1}}}]}